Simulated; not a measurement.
{"formula": "Sr2MgHfS5", "space_group": "Cmc2_1", "property": "relaxed structure and formation energy", "method": {"name": "r²SCAN", "program": "dft", "known_error": "On compounds other than oxides and halides in our tests, it missed measured formation enthalpies by 0.06 eV per atom and volumes by 1.6% on average. Its competing phases and elements may have used any of our builds. Put on one zero, their energies agreed within 0.13 meV per atom in nine of ten, but about one magnetic run in fifty ended in another state."}, "notes": ["A learned potential took the relaxation's first steps, and DFT finished it. No distortion of lower symmetry was looked for, except any that an order of spins or orbitals brings, so the crystal may be unstable against one.", "The values with spin–orbit coupling rest on a further run, with no atom moved. All the others leave it out.", "The hull is built from a list of measured and predicted phases of these elements, in the same method. Most of those were relaxed by a learned potential and then loosely by DFT, which in a few left the potential's cell as it was.", "In our tests the cohesive energies of 22 transition metals missed by 0.4 eV per atom on average, and a compound carries its elements' errors in proportion.", "A label such as Sr1 counts that element's sites, in the structure's order.", "Our list of phases has no other structure of this formula, so none was compared.", "The gap in r²SCAN is typically 20 to 30% too narrow, by our tests."], "structure": {"cell": {"a": 3.923, "b": 16.845, "c": 12.875}, "sites": [["Sr", "4a", 0, 0.0937, 0], ["Sr", "4a", 0, 0.1306, 0.361], ["Mg", "4a", 0, 0.4461, 0.2183], ["Hf", "4a", 0, 0.2198, 0.6417], ["S", "4a", 0, 0.0684, 0.6105], ["S", "4a", 0, 0.2722, 0.0058], ["S", "4a", 0, 0.2992, 0.271], ["S", "4a", 0, 0.3656, 0.6694], ["S", "4a", 0, 0.4988, 0.8873]], "relaxed_in": "r²SCAN", "before_relaxation": {"source": "a calculated one from the Alexandria database", "space_group": "Cmc2_1", "cell": {"a": 3.937, "b": 16.874, "c": 12.981}, "sites": [["Sr", "4a", 0, 0.0922, 0], ["Sr", "4a", 0, 0.1303, 0.3586], ["Mg", "4a", 0, 0.4452, 0.2161], ["Hf", "4a", 0, 0.2212, 0.6385], ["S", "4a", 0, 0.0696, 0.6078], ["S", "4a", 0, 0.2708, 0.003], ["S", "4a", 0, 0.2975, 0.2663], ["S", "4a", 0, 0.3669, 0.6676], ["S", "4a", 0, 0.4995, 0.885]]}}, "values": {"formation_energy_eV_per_atom": -2.045, "energy_above_hull_meV_per_atom": 41, "cohesive_energy_eV_per_atom": 4.98, "band_gap_eV": 1.73, "gap_is_direct": false, "least_direct_gap_eV": 1.81, "density_g_per_cm3": 4.2, "volume_Å3_per_atom": 23.63, "magnetic_order": "none", "formation_energy_with_spin_orbit_eV_per_atom": -2.044, "band_gap_with_spin_orbit_eV": 1.72, "least_direct_gap_with_spin_orbit_eV": 1.8, "dimensions_of_bonding": 3, "is_polar": true, "nearest_neighbours_Å": {"Mg–S": 2.37, "Hf–S": 2.48, "Sr–S": 2.92}, "neighbours": {"Sr1": "6 S (2 at 2.92, 3 at 3.01 and 1 at 3.08 Å)", "Sr2": "8 S at 2.95 to 3.38 Å", "Mg": "5 S (4 at 2.37 to 2.57 and 1 at 3.24 Å) [distorted MgS₅ trigonal bipyramid]", "Hf": "6 S at 2.48 to 2.63 Å [HfS₆ octahedron, angles 82 to 98°]", "S1": "2 Mg at 2.42 Å, 1 Hf at 2.58 Å and 2 Sr at 3.08 and 3.38 Å", "S2": "2 Hf at 2.63 Å (96° apart) and 3 Sr (1 at 3.01 and 2 at 3.16 Å)", "S3": "1 Mg at 2.57 Å, 2 Hf at 2.59 Å and 1 Sr at 3.07 Å", "S4": "1 Hf at 2.48 Å, 4 Sr (2 at 3.01 and 2 at 3.15 Å) and 1 Mg at 3.24 Å", "S5": "1 Mg at 2.37 Å and 4 Sr (2 at 2.92 and 2 at 2.95 Å)"}, "shortest_distances_of_other_pairs_Å": {"Mg–Hf": 3.55, "Sr–Hf": 3.91, "Sr–Sr": 3.92, "Mg–Mg": 3.92, "Hf–Hf": 3.92}, "lowest_mixture_of_other_formulas": [{"formula": "SrHfS3", "space_group": "Pnma", "share_of_atoms": 0.556, "formation_energy_eV_per_atom": -2.097, "structure_is_from": "OQMD"}, {"formula": "MgS", "space_group": "Fm-3m", "share_of_atoms": 0.222, "formation_energy_eV_per_atom": -1.677, "structure_is_from": "the Materials Project"}, {"formula": "SrS", "space_group": "Fm-3m", "share_of_atoms": 0.222, "formation_energy_eV_per_atom": -2.464, "structure_is_from": "the Materials Project"}], "energy_above_that_mixture_meV_per_atom": 41}, "notes_on_the_results": {"notes": ["Through its 6 S, Sr1 shares a face with 1 Sr, edges with 3 Sr, 2 Mg and 2 Hf, and corners with 6 Sr (Sr–S–Sr 120 to 165°), 2 Mg and 1 Hf. Through its 8 S, Sr2 shares faces with 3 Sr and 1 Hf, edges with 1 Sr, 2 Mg and 2 Hf, and corners with 6 Sr, 3 Mg and 2 Hf. Through its 5 S, Mg shares edges with 4 Sr and 2 Hf, and corners with 5 Sr, 2 Mg (Mg–S–Mg 109°) and 1 Hf. Through its 6 S, Hf shares a face with 1 Sr, edges with 4 Sr, 2 Mg and 2 Hf, and corners with 3 Sr and 1 Mg.", "The formation energy is relative to fcc Sr (ferromagnetic in r²SCAN, unlike the real metal; the moments lower that metal by about 8 meV per Sr atom), hcp Mg, hcp Hf and orthorhombic S₈.", "No moments survive from a start with parallel spins.", "The band gap is indirect, from Γ to the zone-boundary point k = (0, 1, 0). The least direct gap lies at Γ. Here k is in the reciprocal axes of the conventional cell."]}, "run_times": {"relaxation_and_ground_state": ["The learned potential PET-MAD, first guess at the structure, which DFT may not use (18 atoms): 12 s on 4 vCPUs (Intel Xeon).", "r²SCAN single point, 3 runs (18 atoms): from 21 s (20 k-points) to 45 s (24 k-points, spin-polarised) on 4 vCPUs (AMD EPYC), summing to 1.8 min.", "r²SCAN relaxation (18 atoms, 24 k-points, 8 steps): 60 s on 4 vCPUs (AMD EPYC).", "r²SCAN single point with band energies (18 atoms, 24 k-points, bands at 48 k-points): 16 s on 16 vCPUs (AMD EPYC).", "r²SCAN single point with band energies (18 atoms, 24 k-points, bands at 8 k-points): 26 s on 4 vCPUs (AMD EPYC).", "r²SCAN+SOC single point with band energies (18 atoms, 20 k-points, bands at 8 k-points): 27 s on 16 vCPUs (AMD EPYC).", "Together these used 25 vCPU-minutes."]}}